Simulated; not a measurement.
{"formula": "AgZnAsS3", "space_group": "Cc", "property": "vacancy", "of": {"defect": "S vacancy", "site": ["S", "4a", 0.379, 0.3708, 0.1547], "charge": 0}, "method": {"name": "r²SCAN supercell, relaxed in a fixed cell", "program": "dft", "known_error": "In 25 pure metals the vacancy's energy was 0.3 eV from the measured one on average and up to 1.1 eV off, and five vacancies other than O's in compounds with a gap were 0.2 to 1.1 eV too low; no alloy or metallic compound was checked, and of magnetic compounds only two oxides, whose O vacancies were 0.3 and 0.9 eV too high."}, "notes": ["It is in a supercell of 60 atoms that repeats every 11.1 Å.", "In the compound the chemical potential of S is at most its element's, and wherever it is lower, the vacancy costs less by as much.", "Only the neutral defect was calculated, though in a crystal with a gap a charged one may cost less.", "An element's sites are numbered in the order in which the structure lists them.", "The remaining notes are on the crystal's structure and ground state.", "r²SCAN puts Cu's and Ag's filled d levels too high, so such a compound's gap is typically 0.6 to 1.1 eV too narrow, and can close."], "values": {"formation_energy_with_its_atom_put_in_its_element_eV": 1.85, "the_same_with_no_atom_moved_eV": 2.9, "element_as": "orthorhombic S₈ (space group Fddd)", "change_of_net_moment_muB": 0.0}, "structure": {"cell": {"a": 6.578, "b": 11.089, "c": 7.619, "beta": 115.04}, "sites": [["Ag", "4a", 0, 0.0425, 0], ["Zn", "4a", 0.0293, 0.2865, 0.5298], ["As", "4a", 0.4974, 0.1364, 0.5012], ["S", "4a", 0.379, 0.3708, 0.1547], ["S", "4a", 0.423, 0.2706, 0.7038], ["S", "4a", 0.4261, 0.0338, 0.1248]], "relaxed_in": "r²SCAN", "starting_structure": "a calculated one from the Alexandria database"}, "ground_state": {"method": "r²SCAN", "program": "dft", "energy_above_hull_meV_per_atom": 35, "magnetic_order": "none"}, "notes_on_the_results": {"notes": ["Of the sites that DFT relaxed, the cheapest is S1.", "Relaxing moves the nearest atoms: 1 As by 0.50 Å inwards; 1 Zn by 0.62 Å outwards; 2 Ag by up to 1.24 Å inwards. The distances that shorten by 0.4 Å or more, to under 3.6 Å, are 1 Ag–As from 3.98 to 2.56 Å, 1 Ag–Ag from 3.92 to 2.89 Å, 1 Ag–Zn from 3.72 to 3.21 Å and 1 S–Zn from 3.97 to 3.46 Å.", "The crystal's gap in r²SCAN is 2.31 eV, and the vacancy leaves 2.0 electrons in it, about 0.5 eV above the valence band.", "A learned potential (PET-OMat) gave DFT its first guesses. It also pushed the atoms around this vacancy to look for other minima, and the lowest that it reached in that way led DFT to a higher form. Also relaxed: S3, 0.12 eV higher (its largest move is Ag's 1.48 Å and its shortest new contact is Ag–As at 2.61 Å); S1 from a pushed guess, 0.14 eV higher (its largest move is Ag's 2.47 Å, its shortest new contact is Ag–As at 2.55 Å and its highest filled level lies about 0.5 eV above the valence band); S1 from the undistorted crystal, 0.24 eV higher (its largest move is As's 1.10 Å, its shortest new contact is As–S at 2.30 Å and its highest filled level lies about 0.6 eV above the valence band); S2 from its first guess, 0.47 eV higher; S2 from a pushed guess, 0.79 eV higher."]}, "run_times": {"this_property": ["The learned potential PET-OMat, relaxations of a supercell with a vacancy (59 atoms, 3 defect positions): 57 s on 16 vCPUs (Intel Xeon).", "r²SCAN relaxation in a fixed cell, 10 runs (6 k-points): from 27 s (59 atoms, 6 steps) to 81 s (59 atoms, 14 steps) on 16 vCPUs (AMD EPYC), summing to 8.0 min.", "r²SCAN single point, 24 runs (59 atoms): from 14 s (6 k-points) to 71 s (6 k-points, spin-polarised) on 16 vCPUs, summing to 14 min.", "r²SCAN single point, 2 runs (12 atoms): 10 s (30 k-points) and 18 s (90 k-points) on 4 vCPUs (AMD EPYC).", "Together these used 6.2 vCPU-hours.", "Its runs, timed or not, include those on the perfect crystal, but not any shared ones behind its element's energy."]}}